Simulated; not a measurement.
{"formula": "Mn6Ga5Al", "space_group": "Cmmm", "property": "electric field gradients and quadrupole couplings", "method": {"name": "r²SCAN", "program": "dft", "known_error": "In our tests on 74 crystals, none a known magnet or with a U, 83 quadrupole couplings lay typically 10% from the measured ones, but small ones can be far off, and in four salts with nearly degenerate d orbitals Fe's Mössbauer splittings were mostly 1.6 to 3 times too large."}, "notes": ["The gradients are for atoms at rest. Vzz is the tensor's principal value of largest size. A coupling is the size of eQVzz/h, for the isotope's tabulated quadrupole moment Q (Stone, IAEA, INDC(NDS)-0833, 2021). A site's number counts its element's sites in the structure's order.", "The gradients are those of the magnetic state, whose order, uneven filling of the orbitals or slight distortion can give a site a gradient or an asymmetry that the structure's symmetry forbids. Where it makes a site's atoms differ, the largest is given. An NQR line leaves out the hyperfine field of that order, which would split it.", "The remaining notes are on the crystal's structure and ground state.", "r²SCAN can give a metal moments that are too large, or that the real one lacks, and can choose the wrong order.", "r²SCAN's large moments on Mn made several metals' volumes over 5% too large in our tests."], "caution": "The crystal's structure or ground state is in some doubt; see the notes after the results.", "structure": {"cell": {"a": 3.925, "b": 11.781, "c": 7.306}, "sites": [["Mn", "4k", 0, 0, 0.2488], ["Mn", "8n", 0, 0.333, 0.2502], ["Ga", "2b", 0.5, 0, 0], ["Ga", "4i", 0, 0.1666, 0], ["Ga", "4j", 0, 0.1647, 0.5], ["Al", "2c", 0.5, 0, 0.5]], "relaxed_in": "r²SCAN", "starting_structure": "a calculated one from the Alexandria database"}, "values": {"sites": {"Mn1": {"Vzz_1e21_V_per_m2": 4.95, "asymmetry": 0.2, "isotope": "55Mn", "quadrupole_coupling_size_MHz": 39.5, "highest_NQR_line_MHz": 11.8}, "Mn2": {"Vzz_1e21_V_per_m2": 5.04, "asymmetry": 0.09, "isotope": "55Mn", "quadrupole_coupling_size_MHz": 40.2, "highest_NQR_line_MHz": 12.0}, "Ga1": {"Vzz_1e21_V_per_m2": -3.81, "asymmetry": 0.12, "isotope": "69Ga", "quadrupole_coupling_size_MHz": 15.7, "highest_NQR_line_MHz": 7.89}, "Ga2": {"Vzz_1e21_V_per_m2": -4.17, "asymmetry": 0.05, "isotope": "69Ga", "quadrupole_coupling_size_MHz": 17.2, "highest_NQR_line_MHz": 8.62}, "Ga3": {"Vzz_1e21_V_per_m2": -3.16, "asymmetry": 0.14, "isotope": "69Ga", "quadrupole_coupling_size_MHz": 13.0, "highest_NQR_line_MHz": 6.54}, "Al": {"Vzz_1e21_V_per_m2": -1.37, "asymmetry": 0.13, "Vzz_axis": "along c", "isotope": "27Al", "quadrupole_coupling_size_MHz": 4.85, "highest_NQR_line_MHz": 1.45}}}, "ground_state": {"method": "r²SCAN", "program": "dft", "energy_above_hull_meV_per_atom": 0, "magnetic_order": "antiferromagnetic"}, "notes_on_the_results": {"notes": ["By Löwdin's projections, Al's p orbital along the axis of Vzz holds 0.96 electrons, and the two across it 0.79 each on average. These counts move charge from anions to cations, so they compare only between sites with like neighbours, and to about 0.03 electron. In our tests an imbalance of under 0.2 electron followed the gradient poorly.", "At Mn1, Mn2, Ga1, Ga2 and Ga3, a coarser mesh of k-points may change the gradient by up to a quarter, or by 0.04 × 10²¹ V/m² where it is small.", "The remaining notes are on the crystal's structure and ground state.", "Against the structure on which the magnetic orders were first compared, the lowest one's relaxation strains the crystal by up to 3.4%."]}, "run_times": {"this_property": ["r²SCAN single point with electric field gradients, 2 runs (12 atoms, spin-polarised): 45 s (540 k-points) and 84 s (1,152 k-points) on 16 vCPUs (AMD EPYC).", "r²SCAN single point (12 atoms, 540 k-points, spin-polarised): 49 s on 16 vCPUs (AMD EPYC).", "Together these used 47 vCPU-minutes."]}}